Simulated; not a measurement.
{"formula": "RbPbIBr2", "space_group": "P4/mbm", "property": "band gap", "method": {"name": "HSE06, without phonons or spin–orbit coupling, but for the values that name the coupling", "program": "dft", "known_error": "In our tests on 56 compounds of Tl, Pb or Bi, HSE06 without spin–orbit coupling missed the measured gap by 0.5 eV on average, and was usually too wide."}, "notes": ["The change that spin–orbit coupling makes to the gap is from HSE06 made self-consistent with it.", "If this is a halide perovskite, its gap with the coupling is far too narrow: in our tests by 0.5 eV with germanium, and in static cubic cells by 1.1 to 2.1 with tin and 1.5 with lead."], "structure": {"cell": {"a": 7.981, "c": 6.326}, "sites": [["Rb", "2c", 0, 0.5, 0.5], ["Pb", "2a", 0, 0, 0], ["I", "2b", 0, 0, 0.5], ["Br", "4g", 0.1664, 0.6664, 0]], "relaxed_in": "r²SCAN+rVV10", "starting_structure": "a calculated one, made by putting other elements into a structure from the Materials Project or the Crystallography Open Database and relaxing it with the learned potential PET-OMat"}, "values": {"band_gap_eV": 2.14, "gap_type": "direct", "valence_top_at": "Z", "conduction_bottom_at": "Z", "least_direct_gap_eV": 2.14, "band_gap_with_spin_orbit_eV": 1.28, "least_direct_gap_with_spin_orbit_eV": 1.28}, "ground_state": {"method": "r²SCAN+rVV10", "program": "dft", "energy_above_hull_meV_per_atom": 41, "band_gap_eV": 1.88, "band_gap_with_spin_orbit_eV": 1.05, "magnetic_order": "none"}, "run_times": {"this_property": ["HSE06 single point with band energies, 2 runs (10 atoms): 12 s (3×3×3 k-mesh, bands at 1 k-point) and 25 s (36 k-points, bands at 2 k-points) on 16 vCPUs (Intel Xeon).", "HSE06+SOC single point with band energies (10 atoms, 3×3×3 k-mesh, bands at 1 k-point): 47 s on 32 vCPUs (Intel Xeon).", "Together these used 35 vCPU-minutes."]}}